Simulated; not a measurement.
{"what": "The passage of one Ir atom through monolayer 1H-WSe₂ with two neighbouring Se vacancies in the upper face.", "series": ["Metals through monolayer 1H-WSe₂ with two neighbouring Se vacancies in the upper face (the metal changes)", "Ir through openings in monolayer 1H-WSe₂ (the opening changes)"], "method": "Plane-wave PAW DFT in our DFT code, with a smooth cutoff about 570 eV, Gaussian smearing of 0.01 eV, a dipole correction and a search for lower electronic states at each minimum and top. Structures, and every value that names no other method, are from r²SCAN+rVV10 on Γ alone, at its own lattice constant. The values of HSE06+rVV10, rev-vdW-DF2, RPBE are single points at those structures, and not their own minima or saddles. HSE06's rVV10 has our DFT code's own fitted damping. RPBE has no dispersion. Each value under energies includes the change that r²SCAN+rVV10 gave on a Γ-centred 3×3 k-mesh. The periodic cell is neutral, with one guest, and the sheet free-standing, with no substrate, metal film or field. Energies are static, with no zero-point or thermal terms, and with collinear spin and no spin–orbit coupling.", "search": "The learned potential PET-MAD-S 1.6 proposed the structures: it dropped the atom on up to ten spots of each face (or of one, where they're alike) and put it at 16 random places in the sheet, all within 2.3 Å of the defect's middle, and relaxed 14 ways through, of which 1 had its minima relaxed in DFT. The minima and tops given here were then relaxed in r²SCAN+rVV10, with every atom free and the cell fixed, the tops by a climbing elastic band. The atom was also dropped into the widest channel, and straight over the potential's best landing, in r²SCAN+rVV10 itself. The path is the lowest over all those hops, which may be joined through copies by symmetry. Hops that looked far lower than the highest weren't climbed. No path was tried on which the atom stays behind in place of one of the sheet's, so a lower route may exist.", "lab_check": "The barriers are unchecked, as we found no measured one for a metal's passage through a known opening. Against related measurements, mostly on supported sheets or bulk crystals, r²SCAN+rVV10 missed two of our marks. Taking a top under the free atom's energy plus 0.3 eV as passable, it gave 4 of 5 reported outcomes (3 of them inferred with DFT's help), but not the only one that was blocked, Au at bilayer silica. For K on graphene it gave a binding 46% (0.46 eV) stronger, and a height just over 7% lower, than those on graphite, against marks of 25% and 7%. It met our marks on 6 bond lengths in graphene's holes (1.2% off on average; 4 are EXAFS fits of N-doped carbon powders) and on adatoms' sites and magnetism (5 of 6 right, but not Co's site).", "known_errors": "The search can miss a lower path or minimum. A second one, with other random starts and twice the effort, moved 5 of 58 random cases' barriers by over 0.1 eV: one down by 0.4 eV (53%), and four up by 8 to 14%. Another learned potential led DFT to a barrier over 0.1 eV lower in 2 of 27 (by 4 to 5%), and to such a deeper minimum in 1 of 28 (by 7% of its binding). Cells about twice as large moved 10 barriers by 0.05 eV on average (1.5% of their mean, but 45% of the smallest), and their binding energies by up to 7%, though the cases that depend most on the k-mesh weren't among them. In 4 cases VASP, on the same structures, differed by up to 0.02 eV in the barrier (at most 8%) and up to 0.13 eV in the binding energy (29% of that one).", "definitions": "A minimum counts if the guest has pulled none of the sheet's atoms from its place and lies within 3.1 Å of the defect's axis, or else only where no other was found. A landing is the lowest such one that an atom dropped from that side relaxed into, which can lie within the sheet, or at which the proposed paths stopped at over 2.2 Å from the middle on that side, if the way from there has the same top. A barrier is the path's top over that landing, so it leaves out the energy to get away again afterwards. The binding energy is the free atom's and the empty sheet's, less that of the deepest minimum that counts, which needn't lie on the path. A height is over the sheet's middle plane, as that lies about the atom. The solid metal is fcc Ir.", "empty_sheet": {"cell": "W27Se52", "unstrained_lattice_constant_A": 3.299, "faces_are_alike": false, "widest_straight_channel_radius_to_the_nuclei_A": 1.67, "cell_moment_muB": {"r²SCAN+rVV10": 0.0, "HSE06+rVV10": 0.0, "rev-vdW-DF2": 0.0, "RPBE": 0.0}, "highest_filled_and_lowest_empty_level_from_the_upper_vacuum_eV": {"r²SCAN+rVV10": [-5.39, -4.25], "HSE06+rVV10": [-5.62, -4.1]}, "about": "This is the lowest form that was found from starts near the plain cut. One whose atoms have hopped to other sites could be lower.", "largest_move_as_the_opening_relaxed_A": 0.35}, "free_atom_moment_muB": {"r²SCAN+rVV10": 3.0, "HSE06+rVV10": 3.0, "rev-vdW-DF2": 3.0, "RPBE": 3.0}, "outcome": "On the way from below the atom meets a trap, out of which it has to climb about 0.6 eV in r²SCAN+rVV10, more than the barrier from that side.", "energies": {"barrier_from_above_eV": {"r²SCAN+rVV10": 3.65, "HSE06+rVV10": 3.83, "rev-vdW-DF2": 3.48, "RPBE": 3.31}, "barrier_from_below_eV": {"r²SCAN+rVV10": 0.1, "HSE06+rVV10": 0.29, "rev-vdW-DF2": 0.07, "RPBE": 0.19}, "binding_energy_eV": {"r²SCAN+rVV10": 6.23, "HSE06+rVV10": 6.12, "rev-vdW-DF2": 6.36, "RPBE": 5.1}, "top_over_the_free_atom_eV": {"r²SCAN+rVV10": -2.58, "HSE06+rVV10": -2.29, "rev-vdW-DF2": -2.88, "RPBE": -1.8}, "deepest_minimum_over_the_solid_metal_eV": {"r²SCAN+rVV10": 1.35}, "top_over_the_solid_metal_eV": {"r²SCAN+rVV10": 5.01}, "deepest_minimum_over_an_adatom_on_the_perfect_sheet_eV": {"r²SCAN+rVV10": -3.68, "HSE06+rVV10": -3.61, "rev-vdW-DF2": -3.53, "RPBE": -3.26}, "top_over_an_adatom_on_the_perfect_sheet_eV": {"r²SCAN+rVV10": -0.03, "HSE06+rVV10": 0.22, "rev-vdW-DF2": -0.05, "RPBE": 0.05}}, "agreement": {"barrier_from_above": "The 4 functionals span 0.52 eV (14% of r²SCAN+rVV10's value), and agree on the sign.", "binding_energy": "The 4 functionals span 1.26 eV (20% of r²SCAN+rVV10's value), and agree on the sign.", "top_over_the_free_atom": "The 4 functionals span 1.08 eV (42% of r²SCAN+rVV10's value), and agree on the sign."}, "rates": {"about": "log₁₀ of the passages a second of an atom at the upper landing, by Arrhenius's law with an assumed, and not calculated, attempt frequency of 10¹³ per second. It leaves out getting away on the far side, and the atom's leaving by easier ways.", "at_100_C": {"r²SCAN+rVV10": -36.3, "HSE06+rVV10": -38.7, "rev-vdW-DF2": -34.0, "RPBE": -31.7, "spread_in_decades": 7.0}, "at_400_C": {"r²SCAN+rVV10": -14.3, "HSE06+rVV10": -15.7, "rev-vdW-DF2": -13.1, "RPBE": -11.8, "spread_in_decades": 3.9}}, "landing_from_above": {"height_A": 1.37, "nearest_neighbours_A": {"W": [2.38, 2.42, 2.75], "Se": [2.58]}, "guest_hirshfeld_moment_muB": 0.47, "guest_bader_charge_e": -0.63, "largest_move_of_a_sheet_atom_A": 0.35, "cell_moment_muB": {"r²SCAN+rVV10": 1.0, "HSE06+rVV10": 1.0, "rev-vdW-DF2": 1.0, "RPBE": 1.0}, "highest_filled_and_lowest_empty_level_from_the_upper_vacuum_eV": {"r²SCAN+rVV10": [-4.93, -4.25], "HSE06+rVV10": [-5.2, -4.07]}}, "landing_from_below": {"height_A": -2.67, "nearest_neighbours_A": {"Se": [2.33, 2.37, 2.37], "W": [2.6]}, "guest_hirshfeld_moment_muB": 0.65, "guest_bader_charge_e": -0.11, "largest_move_of_a_sheet_atom_A": 0.36, "cell_moment_muB": {"r²SCAN+rVV10": 1.0, "HSE06+rVV10": 1.0, "rev-vdW-DF2": 1.0, "RPBE": 1.0}, "highest_filled_and_lowest_empty_level_from_the_upper_vacuum_eV": {"r²SCAN+rVV10": [-5.15, -4.76], "HSE06+rVV10": [-5.42, -4.48]}}, "top_of_the_path": {"height_A": -2.23, "nearest_neighbours_A": {"Se": [2.3, 2.4, 2.4], "W": [2.36]}, "guest_hirshfeld_moment_muB": 0.51, "guest_bader_charge_e": -0.18, "sheet_bonds_opened": ["Se–W from 2.51 to 3.41 Å"], "largest_move_of_a_sheet_atom_A": 0.63, "cell_moment_muB": {"r²SCAN+rVV10": 1.0, "HSE06+rVV10": 1.0, "rev-vdW-DF2": 1.0, "RPBE": 1.0}, "highest_filled_and_lowest_empty_level_from_the_upper_vacuum_eV": {"r²SCAN+rVV10": [-5.22, -4.7], "HSE06+rVV10": [-5.51, -4.5]}, "energy_of_bending_the_sheet_alone_eV": 3.29}, "path": {"about": "From above to below, in r²SCAN+rVV10, without the finer mesh. Energies count from the landing from above, and the images' include the smearing's entropy.", "steps": [{"minimum_eV": 0.0, "height_A": 1.37, "nearest_neighbours_A": {"W": [2.38, 2.42, 2.75], "Se": [2.58]}}, {"hop": "climbed", "top_eV": 2.19, "images_height_A": [1.37, 1.51, 1.08, 0.73, 0.56, 0.21, 0.03, -0.12, -0.27], "images_eV": [0.0, 0.25, 1.81, 1.23, 1.44, 2.19, 2.09, 1.96, 1.86], "images_cell_moment_muB": [1.0, 1.0, 1.0, 1.0, 1.0, 1.0, 1.0, 1.0, 1.0], "its_dips_relaxed": [{"minimum_eV": 1.21, "height_A": 0.69, "nearest_neighbours_A": {"Se": [2.39, 2.68], "W": [2.44, 2.58, 2.71]}}]}, {"minimum_eV": 1.86, "height_A": -0.27, "nearest_neighbours_A": {"Se": [2.4, 2.43, 2.56], "W": [2.41, 2.53, 2.71, 3.11]}}, {"hop": "climbed", "top_eV": 3.65, "images_height_A": [-0.27, -0.64, -0.74, -1.62, -2.23, -2.67], "images_eV": [1.86, 2.64, 2.46, 3.01, 3.65, 3.57], "images_cell_moment_muB": [1.0, 1.0, 1.0, 1.0, 1.0, 1.0], "its_dips_relaxed": [{"minimum_eV": 2.23, "height_A": -0.52, "nearest_neighbours_A": {"W": [2.33, 2.91, 2.91], "Se": [2.43, 2.46, 2.5, 2.5]}}]}, {"minimum_eV": 3.57, "height_A": -2.67, "nearest_neighbours_A": {"Se": [2.33, 2.37, 2.37], "W": [2.6]}}], "crosses_this_far_from_the_axis_A": 1.5}, "structures": {"about": "Cartesian positions in Å, from r²SCAN+rVV10, of the guest and of 24 of the sheet's atoms about its way.", "cell": [[14.846, 8.572, 0.0], [-14.846, 8.572, 0.0], [0.0, 0.0, 17.0]], "empty": ["W 2.30 -0.55 -0.15", "Se 3.95 -1.41 1.60", "Se 4.11 -1.41 -1.70", "Se -3.97 1.44 1.63", "Se -4.11 1.45 -1.69", "W -0.72 -0.41 -0.25", "Se 0.80 -1.45 -1.93", "W -2.35 2.32 -0.11", "Se -0.86 1.42 -1.93", "Se -2.41 4.18 1.62", "W 0.68 2.27 -0.15", "Se 2.18 1.26 1.59", "Se 2.45 1.41 -1.73", "Se 0.75 4.13 1.60", "Se 0.83 4.26 -1.70", "W -2.40 -3.26 -0.02", "Se -0.74 -4.16 1.63", "Se -0.80 -4.28 -1.69", "W 0.84 -3.19 -0.11", "Se 2.41 -4.18 1.62", "Se 2.46 -4.30 -1.70", "W -4.03 -0.44 -0.02", "Se -2.20 -1.27 1.57", "Se -2.45 -1.41 -1.76"], "landing_from_above": ["Ir 0.17 -1.60 1.28", "W 2.34 -0.53 -0.03", "Se 3.98 -1.45 1.66", "Se 4.09 -1.42 -1.65", "Se -3.97 1.49 1.58", "Se -4.14 1.45 -1.74", "W -0.86 -0.10 -0.25", "Se 0.78 -1.43 -1.78", "W -2.37 2.37 -0.20", "Se -0.85 1.57 -2.09", "Se -2.42 4.19 1.57", "W 0.64 2.32 -0.18", "Se 2.20 1.35 1.60", "Se 2.44 1.40 -1.69", "Se 0.74 4.16 1.57", "Se 0.85 4.29 -1.74", "W -2.43 -3.29 0.10", "Se -0.73 -4.25 1.72", "Se -0.84 -4.29 -1.64", "W 0.95 -3.43 -0.11", "Se 2.50 -4.31 1.65", "Se 2.56 -4.36 -1.78", "W -4.05 -0.42 -0.03", "Se -2.35 -1.24 1.73", "Se -2.45 -1.43 -1.69"], "landing_from_below": ["Ir -0.94 -0.54 -2.99", "W 2.31 -0.51 -0.17", "Se 3.94 -1.40 1.60", "Se 4.15 -1.40 -1.68", "Se -3.95 1.41 1.60", "Se -4.13 1.45 -1.72", "W -0.72 -0.41 -0.41", "Se 1.02 -1.52 -2.09", "W -2.34 2.28 -0.16", "Se -0.81 1.64 -2.09", "Se -2.40 4.15 1.60", "W 0.72 2.25 -0.17", "Se 2.19 1.26 1.59", "Se 2.50 1.44 -1.74", "Se 0.76 4.11 1.60", "Se 0.87 4.29 -1.68", "W -2.42 -3.30 -0.07", "Se -0.75 -4.12 1.60", "Se -0.81 -4.30 -1.72", "W 0.81 -3.17 -0.16", "Se 2.39 -4.16 1.60", "Se 2.47 -4.31 -1.69", "W -4.06 -0.45 -0.07", "Se -2.16 -1.25 1.44", "Se -2.73 -1.57 -1.92"], "top_of_the_path": ["Ir -0.97 -0.56 -2.57", "W 2.36 -0.60 -0.20", "Se 3.95 -1.42 1.62", "Se 4.21 -1.43 -1.71", "Se -3.93 1.41 1.55", "Se -4.13 1.47 -1.73", "W -0.41 -0.24 -0.30", "Se 1.14 -1.62 -2.16", "W -2.34 2.37 -0.18", "Se -0.84 1.79 -2.16", "Se -2.41 4.17 1.61", "W 0.67 2.34 -0.20", "Se 2.11 1.22 1.55", "Se 2.48 1.43 -1.74", "Se 0.74 4.14 1.62", "Se 0.87 4.36 -1.71", "W -2.44 -3.32 -0.12", "Se -0.75 -4.11 1.55", "Se -0.79 -4.32 -1.73", "W 0.88 -3.21 -0.18", "Se 2.40 -4.17 1.61", "Se 2.52 -4.36 -1.70", "W -4.09 -0.45 -0.12", "Se -2.10 -1.21 1.29", "Se -2.92 -1.69 -2.09"]}, "run_times": ["relaxation with r²SCAN+rVV10 in our DFT code (3 atoms): 8 s on 8 vCPUs (AMD EPYC).", "starting structures, relaxed by the learned potential PET-MAD-S 1.6 (79 atoms): 58 s on 4 vCPUs (AMD EPYC).", "r²SCAN+rVV10 relaxations in our DFT code, with searches for lower electronic states, 29 runs (79 to 80 atoms): 139 to 1,626 s each on 16 vCPUs (AMD EPYC, Intel Xeon).", "a search for resting places and paths, by the learned potential PET-MAD-S 1.6 (80 atoms): 1,506 s on 8 vCPUs (AMD EPYC).", "r²SCAN+rVV10 climbing elastic band in our DFT code, with a search for lower electronic states at its top, 2 runs (80 atoms): 3,722 to 4,393 s each on 16 vCPUs (AMD EPYC).", "single points in our DFT code, with searches for lower electronic states, by r²SCAN+rVV10, rev-vdW-DF2, RPBE, 5 runs (1 to 80 atoms): 139 to 1,235 s each on 16 vCPUs (AMD EPYC, Intel Xeon).", "HSE06+rVV10 single point in our DFT code, started from r²SCAN+rVV10's, with searches for lower electronic states, 5 runs (1 to 80 atoms): 32 to 59 s each on one H200.", "single points in our DFT code, with searches for lower electronic states, by r²SCAN+rVV10 (79 atoms): 1,128 s on 16 vCPUs (Intel Xeon).", "r²SCAN+rVV10 relaxation of the solid metal in our DFT code (1 atoms): 9 s on 8 vCPUs (AMD EPYC)."]}